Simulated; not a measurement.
{"formula": "Y2AuN", "space_group": "Cmcm", "property": "magnetic ordering temperature, exchange couplings and magnons", "method": {"name": "r²SCAN linear response, with a classical Monte Carlo", "program": "The DFT code and UppASD 6.0.2"}, "notes": ["The spins are turned slightly, with all the electrons free to relax, and the energy is mapped on E = −Σ J e·e over pairs of unit vectors, so a positive J favours parallel spins.", "The model leaves out anisotropy, which can hold a collinear order against a small gain.", "The Curie–Weiss temperature is much rougher than an ordering temperature, and can have the wrong sign where couplings compete.", "A coupling's neighbours are the number of such pairs that an atom of its first site has, on average.", "An element's sites are numbered as they come in the structure.", "The values leave out spin–orbit coupling."], "caution": "Some of these results are doubtful; see the notes after them.", "structure": {"cell": {"a": 3.489, "b": 17.742, "c": 4.91}, "sites": [["Y", "4c", 0, 0.0967, 0.25], ["Y", "4c", 0, 0.2904, 0.25], ["Au", "4c", 0, 0.4573, 0.25], ["N", "4c", 0, 0.7004, 0.25]], "relaxed_in": "r²SCAN", "starting_structure": "a calculated one from the Alexandria database"}, "values": {"curie_temperature_K": null, "mean_field_temperature_K": 78, "curie_weiss_temperature_K": 76, "model_keeps_the_order": false, "magnon_bandwidth_meV": null, "mean_spins_with_what_they_induce_μB": {"Y1": 0.21, "Y2": 0.25}, "chief_couplings": [{"pair": "Y2–Y2", "distance_Å": 3.34, "neighbours": 4, "J_meV": 1.49}, {"pair": "Y2–Y2", "distance_Å": 3.49, "neighbours": 2, "J_meV": 2.14}, {"pair": "Y1–Y2", "distance_Å": 3.44, "neighbours": 1, "J_meV": 1.24}, {"pair": "Y1–Y2", "distance_Å": 3.62, "neighbours": 4, "J_meV": 1.64}, {"pair": "Y1–Y2", "distance_Å": 4.9, "neighbours": 2, "J_meV": 0.75}, {"pair": "Y1–Y1", "distance_Å": 3.49, "neighbours": 2, "J_meV": 0.63}, {"pair": "Y1–Y1", "distance_Å": 4.22, "neighbours": 2, "J_meV": -0.67}]}, "ground_state": {"method": "r²SCAN", "program": "dft", "energy_above_hull_meV_per_atom": 139, "magnetic_order": "ferromagnetic", "kind_of_order_is_decided_in_this_method": false}, "notes_on_the_results": {"notes": ["No d or f shell in it has a moment of over 0.25 μB, so the model takes the atoms with the largest moments for its spins. Such moments needn't act as rigid spins, so its temperatures may be far off.", "In this calculation it is a metal.", "All of one atom's couplings add up to: Y1 +13.6, Y2 +24.1 meV. The model fades them out between 12 and 24 Å, and each sum is of the faded ones, though the chief couplings are given whole.", "Cooled in UppASD, the model ends in a spiral with a period of about 53 Å, 0.06 meV per spin below this order. That gain is 0.7% of the cooled state's energy. In that state the Y1–Y1 pairs at 4.22 Å that are parallel in this order have a mean cosine of +0.47, and the Y1–Y2 pairs at 5.71 Å that are parallel in this order have a mean cosine of +0.54.", "In a classical Monte Carlo (UppASD) the cooled state orders at 61 K, against 78 K in mean field. Since that state isn't the collinear order that was calculated, only the mean-field figure, which is nearly the same for both, is given as a value. Moments this small change their size as they turn, which the model leaves out, so the temperatures may be wrong by a factor of two or more.", "The response is on a k-mesh of 750 points, with a smearing of 0.1 eV.", "A metal's distant couplings converge slowly. In our test on 142 metals of up to 16 atoms, by the force theorem, a k-mesh 1.5 times as fine, with the couplings faded out by 36 Å, changed the mean-field temperature by a median 1%. It changed those stiffnesses and magnon speeds that we would give as values by a median 3%, and one in ten by over 14%, and it reversed the order's stability against small turns in 9 of the metals.", "The remaining notes are on the crystal's structure and ground state.", "The magnetic order is undecided, since a rougher run with opposed spins, which are slight within the atomic spheres, ended near or below parallel spins and wasn't followed up. DFT often gives a metal weak moments that the real one lacks, so this one's may not be real."]}, "run_times": {"this_property": ["r²SCAN single point (8 atoms, 120 k-points, spin-polarised, light settings): 6 s on 4 vCPUs (AMD EPYC).", "r²SCAN single point with exchange couplings (8 atoms, 750 k-points, spin-polarised): 38 min on 8 vCPUs (Intel Xeon).", "UppASD, classical Heisenberg Monte Carlo temperature scan with the model's ground state (4 spins and 3,086 couplings per cell, supercells of some thousands of spins): 10 min on 4 vCPUs (AMD EPYC).", "Together these used 5.7 vCPU-hours."]}}